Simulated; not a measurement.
{"formula": "C8H8CdN6S2", "space_group": "P2_1/c", "property": "pair of antisites", "of": {"defect": "N and S on each other's sites", "charge": 0}, "method": {"name": "r²SCAN+rVV10 supercell, relaxed in a fixed cell", "program": "dft", "known_error": "It wasn't checked against measurement; in our tests larger cells changed it by up to 0.52 eV, and may change it by more where the two atoms aren't neighbours or leave their sites."}, "notes": ["Two nearby atoms of unlike elements, from among N and S, were exchanged in a supercell of 100 atoms that repeats every 9.5 Å, and all atoms were relaxed in the fixed cell.", "Only the neutral defect was calculated, though in a crystal with a gap a charged one may cost less.", "An element's sites are numbered in the order in which the structure lists them.", "The remaining notes are on the crystal's structure and ground state.", "The gap in r²SCAN+rVV10 is typically 20 to 30% too narrow, by our tests."], "values": {"energy_to_exchange_two_nearby_atoms_eV": 0.51}, "structure": {"cell": {"a": 7.689, "b": 5.641, "c": 14.198, "beta": 107.77}, "sites": [["Cd", "2a", 0, 0, 0], ["C", "4e", 0.0833, -0.0015, 0.3972], ["C", "4e", 0.3555, 0.6881, 0.134], ["C", "4e", 0.4365, 0.0322, 0.0945], ["C", "4e", 0.4585, 0.199, 0.3282], ["N", "4e", 0.1196, 0.1746, 0.4429], ["N", "4e", 0.2915, 0.6031, 0.5857], ["N", "4e", 0.4108, 0.082, 0.854], ["H", "4e", 0.2647, 0.5455, 0.1378], ["H", "4e", 0.2821, 0.0166, 0.8393], ["H", "4e", 0.3583, 0.0744, 0.2863], ["H", "4e", 0.4342, 0.2085, 0.0647], ["S", "4e", 0.0294, 0.7448, 0.8323]], "relaxed_in": "r²SCAN+rVV10", "starting_structure": "a measured one from the Crystallography Open Database"}, "ground_state": {"method": "r²SCAN+rVV10", "program": "dft", "energy_above_hull_meV_per_atom": 196, "magnetic_order": "none"}, "notes_on_the_results": {"notes": ["The cheapest pair is N1–S (2.81 Å), whose exchange takes 0.51 eV.", "The mean distance to the atoms that were nearest to each site goes from 1.17 to 1.62 Å with S on N1's site (1 C) and from 1.63 to 1.18 Å with N on S's site (1 C). The distances that shorten by 0.4 Å or more, to under 3.6 Å, are 1 C–N from 1.63 to 1.18 Å, 1 Cd–N from 2.85 to 2.44 Å and 1 C–H from 3.50 to 2.91 Å. One C atom moves by 0.6 Å.", "The crystal's gap in r²SCAN+rVV10 is 4.58 eV, and the swap leaves no level deep in it, and no free electrons or holes. Its filled levels lie up to about 0.1 eV above the valence band.", "A learned potential (PET-OMat) gave DFT its first guesses, and found no other low minimum by pushing the atoms around this pair, leaving aside any in which it goes back. Also relaxed: N3–S (3.43 Å), 0.70 eV higher. Further pairs were relaxed only with that potential, which puts N2–S (3.64 Å) and N3–S (3.72 Å) higher, though it can misrank them. The relaxation kept any symmetry that the pair has, which may be all that stops its atoms from going back.", "The remaining notes are on the crystal's structure and ground state.", "Its volume ends 6% smaller than in the measured structure from which it began. The calculation leaves out thermal and zero-point expansion."]}, "run_times": {"this_property": ["The learned potential PET-OMat, relaxations of a supercell with an antisite pair (100 atoms, 4 defect positions): 5.3 min on 16 vCPUs (AMD EPYC).", "r²SCAN+rVV10 relaxation in a fixed cell, 3 runs (100 atoms, 9 k-points): from 39 s to 52 s (both of those: 9 steps) on 16 vCPUs (AMD EPYC), summing to 2.2 min.", "r²SCAN+rVV10 single point, 7 runs: from 8 s (50 atoms, 18 k-points) to 35 s (100 atoms, 9 k-points, spin-polarised) on 16 vCPUs, summing to 2.9 min.", "Together these used 2.8 vCPU-hours.", "Its runs, timed or not, include those on the perfect crystal."]}}